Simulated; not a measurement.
{"material": "I4/mmm TaNi₂(110) on Pm-3m PrHg(110)", "family": "joints between two conductors", "design": {"substrate": "PrHg", "film": "TaNi2", "fit": 1}, "method": "One abrupt interface between two stoichiometric slabs in vacuum, at 0 K, with the film strained to the substrate. Indices are on the axes of each space group's standard setting. Each crystal was relaxed beforehand in r²SCAN+rVV10 in VASP. The learned potential PET-MAD ranked its faces and endings, and with D3 chose the arrangement, and but for magnetic metals and some other magnets set the film's thinning and inner displacements and each slab's far face, which DFT holds as they are. r²SCAN+rVV10 in our DFT code (PAW, 480 eV, dipole correction) relaxed up to 6 Å on each side of the interface, and the same atoms of each slab alone, for up to three pairs of endings. The values are those of the pair with the highest work of separation less the cost of its two cuts, which is the potential's less what the bare slabs gain in DFT.", "check_against_measurements": {"summary": "The works were compared with published values for 30 pairs. The 6 pairs of solid elements, whose values rest on estimated surface energies, were 0.27 J/m² off (root mean square), but the 24 of a metal on a carbide, nitride or boride, mostly measured as liquid drops and then raised by 28% (the median by which the solid metals' calculated surface energies exceed their liquids' measured surface tensions), were 1.3 J/m² too high on average, and their differences hardly beat predicting none (1.15 against 1.26 J/m²). The work functions of 41 faces, nearly all of elements, were 0.31 eV off, and 0.11 eV too low on average. Works between other compounds, and the distance, are unchecked. About a fifth of the library was added after this comparison: most of its magnets, ordered alloys and semimetals, every crystal of over 24 atoms, and those with Pr, Nd or a noble gas.", "properties": {"work of separation": {"bar": "missed, with an error in a change of 1.18 J/m², against a bar of 0.45 and 1.44 for predicting no change", "least_change_taken_as_resolved": "1.45 J/m²"}, "contact potential": {"bar": "missed, with an error in a change of 0.41 eV, against a bar of 0.30 and 0.82 for predicting no change", "least_change_taken_as_resolved": "0.45 eV"}}}, "warnings": ["The 4f electrons of Pr are held in the core, as for a trivalent atom, by pslibrary's PAW files with an added f projector that was set by agreement with VASP.", "Nothing tests how far the two crystals would react in time, or whether this interface could be grown. Other faces, endings or oxygen contents can give very different values."], "substrate": {"formula": "PrHg", "space_group": "Pm-3m", "lattice_lengths_A": [3.825, 3.825, 3.825], "face": "(110)", "cells_in_the_ending": 1, "outer_planes_before_relaxing": "PrHg, PrHg at 2.7 Å", "on_the_relaxed_bare_face": "each element's outermost atom lies at a depth of 0.0 Å for Pr and 0.1 Å for Hg", "bare_work_function_eV": 3.4}, "film": {"formula": "TaNi2", "space_group": "I4/mmm", "lattice_lengths_A": [3.135, 3.135, 7.807], "face": "(110)", "cells_in_the_ending": 1, "outer_planes_before_relaxing": "TaNi₂, TaNi₂ at 2.2 Å", "on_the_relaxed_bare_face": "each element's outermost atom lies at a depth of 0.0 Å for Ta and 0.1 Å for Ni", "note": "The lattice lengths are the unstrained crystal's, and the bare levels the strained film's.", "bare_work_function_eV": 4.89}, "fit": "5 cells of TaNi₂(110) on 4 of PrHg(110), with [001] along [001], in 82.8 Å² and 130 atoms; the film is strained by −2.0% and −2.4% in the plane and +1.4% along its normal", "values": {"work_of_separation_J_per_m2": 2.74, "shortest_distance_across_A": 2.69, "contact_potential_eV": 1.48}, "standard_errors": {}, "definitions": {"work_of_separation_J_per_m2": "The energy to part the interface into two relaxed slabs, with the film still strained.", "shortest_distance_across_A": "The shortest distance between an atom of the substrate and one of the film.", "contact_potential_eV": "The film's work function less the substrate's, on the bare faces that join."}, "search": ["the learned potential PET-MAD, with D3's dispersion, relaxed 32 placings, and has a work of separation of 3.05 J/m² for this one", "PrHg ends, before relaxing and in one cell of its face, in PrHg, PrHg at 2.7 Å", "TaNi₂ ends, before relaxing and in one cell of its face, in TaNi₂, TaNi₂ at 2.2 Å", "the potential has no spin, and was given La in place of Pr"], "other_endings": [], "bonding": "shortest distance across 2.69 Å (Ni–Hg, the film's atom first); contacts within 1.17 times their covalent radii and 0.7 Å of both atoms' shortest: Ni–Hg 7.2 per nm² at 2.69–2.95 Å, Ta–Hg 6.0 per nm² at 2.84–3.37 Å, Ni–Pr 9.7 per nm² at 2.86–3.11 Å, Ta–Pr 6.0 per nm² at 3.31–3.55 Å", "structure": {"cell_A": [[-7.65, 0.0, 0.0], [-3.825, -10.819, 0.0], [0.0, 0.0, 38.4]], "symbols": "Pr Hg Pr Hg Pr Hg Pr Hg Pr Hg Pr Hg Pr Hg Pr Hg Pr Hg Pr Hg Pr Hg Pr Hg Pr Hg Pr Hg Pr Hg Pr Hg Pr Hg Pr Hg Pr Hg Pr Hg Ta Ni Ni Ta Ni Ni Ta Ni Ni Ta Ni Ni Ta Ni Ni Ta Ni Ni Ta Ni Ni Ta Ni Ni Ta Ni Ni Ta Ni Ni Ta Ni Ni Ta Ni Ni Ta Ni Ni Ta Ni Ni Ta Ni Ni Ta Ni Ni Ta Ni Ni Ta Ni Ni Ta Ni Ni Ta Ni Ni Ta Ni Ni Ta Ni Ni Ta Ni Ni Ta Ni Ni Ta Ni Ni Ta Ni Ni Ta Ni Ni Ta Ni Ni Ta Ni Ni Ta Ni Ni", "substrate_atoms": 40, "positions_from_the_learned_potential_A": [[-7.65, -5.43, 6.71], [-5.74, -2.72, 6.9], [-7.65, -2.71, 9.63], [-5.73, -5.41, 9.39], [-7.65, -5.41, 12.34], [-5.74, -2.7, 12.34], [-7.79, -2.71, 15.04], [-5.74, -5.33, 15.09], [-7.59, -5.33, 18.05], [-5.74, -2.72, 17.4], [-3.83, -5.43, 6.71], [-1.92, -2.72, 6.9], [-3.82, -2.71, 9.63], [-9.56, -5.41, 9.39], [-3.83, -5.41, 12.34], [-1.91, -2.7, 12.34], [-3.71, -2.71, 15.03], [-9.57, -5.49, 15.15], [-3.9, -5.34, 18.05], [-1.93, -2.71, 17.86], [-3.83, -0.02, 6.71], [-5.74, -8.13, 6.9], [-7.65, -8.12, 9.63], [-5.73, -10.82, 9.39], [-3.83, 0.0, 12.34], [-5.74, -8.11, 12.34], [-7.67, -8.12, 15.21], [-5.75, -10.75, 15.14], [-3.9, -0.1, 18.04], [-5.75, -8.28, 17.94], [-7.65, -0.02, 6.71], [-9.57, -8.13, 6.9], [-3.82, -8.12, 9.63], [-9.56, -10.82, 9.39], [0.0, 0.0, 12.34], [-9.56, -8.11, 12.34], [-3.84, -8.12, 15.2], [-5.74, -0.09, 15.08], [-7.59, -0.11, 18.05], [-9.57, -7.98, 17.95], [-5.77, -4.9, 31.69], [-8.33, -4.9, 31.6], [-7.03, -2.73, 31.6], [-5.77, -2.74, 29.44], [-8.34, -2.74, 29.48], [-7.03, -4.9, 29.48], [-5.77, -4.9, 27.22], [-8.32, -4.9, 27.22], [-7.04, -2.73, 27.22], [-5.77, -2.73, 24.94], [-8.3, -2.72, 24.84], [-7.04, -4.89, 25.07], [-5.77, -4.87, 22.83], [-8.32, -4.88, 22.9], [-7.06, -2.73, 22.46], [-5.77, -2.73, 20.27], [-8.31, -2.73, 20.24], [-7.06, -4.87, 20.73], [-9.59, -7.06, 31.69], [-4.51, -7.06, 31.6], [-3.2, -4.9, 31.6], [-1.94, -4.9, 29.44], [-4.51, -4.9, 29.48], [-3.2, -7.06, 29.48], [-9.6, -7.06, 27.22], [-4.5, -7.07, 27.22], [-3.22, -4.89, 27.22], [-1.95, -4.88, 25.03], [-4.5, -4.89, 25.07], [-3.22, -7.04, 24.94], [-9.59, -7.07, 22.71], [-4.49, -7.05, 22.67], [-3.22, -4.89, 22.89], [-1.94, -4.87, 20.64], [-4.48, -4.87, 20.71], [-3.21, -7.07, 20.42], [-5.77, -0.57, 31.69], [-0.68, -0.57, 31.6], [-10.85, -9.23, 31.6], [-9.59, -9.23, 29.44], [-4.51, -9.23, 29.48], [-7.03, -0.57, 29.48], [-5.77, -0.57, 27.22], [-0.67, -0.58, 27.22], [-10.87, -9.22, 27.22], [-9.6, -9.21, 24.96], [-4.49, -9.22, 24.93], [-7.04, -0.56, 25.07], [-5.77, -0.6, 22.83], [-0.67, -0.58, 22.9], [-10.88, -9.24, 22.64], [-9.59, -9.25, 20.49], [-4.51, -9.22, 20.38], [-7.06, -0.59, 20.72], [-5.77, -9.23, 31.69], [-8.33, -9.23, 31.6], [-7.03, -7.06, 31.6], [-5.77, -7.06, 29.44], [-8.34, -7.06, 29.48], [-7.03, -9.23, 29.48], [-5.77, -9.23, 27.22], [-8.32, -9.23, 27.22], [-7.04, -7.05, 27.22], [-5.77, -7.07, 24.96], [-8.31, -7.05, 24.94], [-7.05, -9.22, 24.93], [-5.77, -9.22, 22.71], [-8.31, -9.24, 22.66], [-7.06, -7.05, 22.65], [-5.77, -7.04, 20.49], [-8.33, -7.07, 20.39], [-7.03, -9.21, 20.41], [-1.94, -2.74, 31.69], [-4.51, -2.73, 31.6], [-3.2, -0.57, 31.6], [-1.94, -0.57, 29.44], [-4.51, -0.57, 29.48], [-3.2, -2.74, 29.48], [-1.95, -2.73, 27.22], [-4.5, -2.74, 27.22], [-3.22, -0.56, 27.22], [-1.94, -0.57, 25.03], [-4.5, -0.56, 25.07], [-3.24, -2.72, 24.83], [-1.94, -2.73, 22.66], [-4.48, -2.73, 22.46], [-3.22, -0.58, 22.9], [-1.94, -0.59, 20.65], [-4.48, -0.59, 20.72], [-3.22, -2.73, 20.24]], "relaxed_positions_A": [[-7.65, -5.43, 6.71], [-5.74, -2.72, 6.9], [-7.65, -2.71, 9.63], [-5.73, -5.41, 9.39], [-7.65, -5.41, 12.34], [-5.74, -2.7, 12.34], [-7.78, -2.7, 15.06], [-5.74, -5.3, 15.0], [-7.61, -5.33, 17.88], [-5.74, -2.72, 17.38], [-3.83, -5.43, 6.71], [-1.92, -2.72, 6.9], [-3.82, -2.71, 9.63], [-9.56, -5.41, 9.39], [-3.83, -5.41, 12.34], [-1.91, -2.7, 12.34], [-3.71, -2.71, 15.05], [-9.56, -5.51, 15.02], [-3.89, -5.35, 17.89], [-1.94, -2.72, 17.92], [-3.83, -0.02, 6.71], [-5.74, -8.13, 6.9], [-7.65, -8.12, 9.63], [-5.73, -10.82, 9.39], [-3.83, 0.0, 12.34], [-5.74, -8.11, 12.34], [-7.66, -8.12, 15.17], [-5.75, -10.72, 15.02], [-3.9, -0.09, 17.87], [-5.76, -8.28, 17.89], [-7.65, -0.02, 6.71], [-9.57, -8.13, 6.9], [-3.82, -8.12, 9.63], [-9.56, -10.82, 9.39], [0.0, 0.0, 12.34], [-9.56, -8.11, 12.34], [-3.83, -8.12, 15.18], [-5.74, -0.12, 15.0], [-7.61, -0.1, 17.89], [-9.56, -7.97, 17.89], [-5.76, -4.89, 31.66], [-8.33, -4.89, 31.57], [-7.02, -2.73, 31.57], [-5.77, -2.73, 29.41], [-8.33, -2.73, 29.45], [-7.03, -4.89, 29.45], [-5.77, -4.89, 27.19], [-8.32, -4.9, 27.19], [-7.04, -2.72, 27.19], [-5.77, -2.73, 24.9], [-8.29, -2.73, 24.82], [-7.04, -4.9, 25.02], [-5.77, -4.87, 22.77], [-8.32, -4.88, 22.83], [-7.04, -2.73, 22.44], [-5.77, -2.73, 20.23], [-8.31, -2.73, 20.29], [-7.05, -4.87, 20.64], [-9.59, -7.06, 31.66], [-4.51, -7.06, 31.57], [-3.2, -4.89, 31.57], [-1.94, -4.89, 29.41], [-4.51, -4.89, 29.45], [-3.2, -7.06, 29.45], [-9.59, -7.06, 27.19], [-4.49, -7.06, 27.19], [-3.22, -4.88, 27.19], [-1.94, -4.88, 24.99], [-4.49, -4.9, 25.02], [-3.22, -7.05, 24.89], [-9.59, -7.05, 22.65], [-4.49, -7.05, 22.61], [-3.22, -4.88, 22.82], [-1.94, -4.87, 20.51], [-4.48, -4.87, 20.65], [-3.21, -7.06, 20.37], [-5.76, -0.56, 31.66], [-0.68, -0.56, 31.57], [-10.85, -9.22, 31.57], [-9.59, -9.22, 29.41], [-4.51, -9.22, 29.45], [-7.03, -0.57, 29.45], [-5.77, -0.56, 27.19], [-0.67, -0.57, 27.19], [-10.87, -9.21, 27.19], [-9.59, -9.21, 24.92], [-4.49, -9.23, 24.89], [-7.04, -0.56, 25.02], [-5.77, -0.59, 22.77], [-0.67, -0.58, 22.83], [-10.87, -9.23, 22.61], [-9.59, -9.27, 20.43], [-4.49, -9.22, 20.36], [-7.06, -0.59, 20.65], [-5.76, -9.22, 31.66], [-8.33, -9.22, 31.57], [-7.02, -7.06, 31.57], [-5.77, -7.06, 29.41], [-8.33, -7.06, 29.45], [-7.03, -9.22, 29.45], [-5.77, -9.22, 27.19], [-8.32, -9.23, 27.19], [-7.04, -7.05, 27.19], [-5.77, -7.07, 24.92], [-8.31, -7.05, 24.89], [-7.05, -9.23, 24.89], [-5.77, -9.23, 22.65], [-8.32, -9.23, 22.6], [-7.04, -7.05, 22.6], [-5.77, -7.01, 20.43], [-8.32, -7.06, 20.36], [-7.04, -9.21, 20.36], [-1.94, -2.73, 31.66], [-4.51, -2.73, 31.57], [-3.2, -0.56, 31.57], [-1.94, -0.57, 29.41], [-4.51, -0.57, 29.45], [-3.2, -2.73, 29.45], [-1.94, -2.73, 27.19], [-4.49, -2.73, 27.19], [-3.22, -0.56, 27.19], [-1.94, -0.57, 24.99], [-4.49, -0.56, 25.02], [-3.24, -2.73, 24.82], [-1.94, -2.73, 22.61], [-4.49, -2.73, 22.43], [-3.22, -0.58, 22.82], [-1.94, -0.59, 20.51], [-4.48, -0.58, 20.64], [-3.23, -2.73, 20.28]], "largest_force_eV_per_A": 0.068}, "run_times": ["structure search with the learned potential PET-MAD and D3 (130 atoms): 157 s on 16 vCPUs (AMD EPYC).", "r²SCAN+rVV10 relaxation of a slab in our DFT code, 3 runs (40 to 130 atoms): 71 to 558 s each on 16 vCPUs (Intel Xeon).", "r²SCAN+rVV10 single point of a slab in our DFT code (130 atoms): 270 s on 60 vCPUs (AMD EPYC).", "r²SCAN+rVV10 single point of a slab in our DFT code, 2 runs (40 to 90 atoms): 138 to 151 s each on 16 vCPUs (Intel Xeon)."]}